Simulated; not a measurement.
{"formula": "Cs5Rb3Br8", "space_group": "R-3m", "property": "refractive index and optical absorption", "method": {"name": "r²SCAN+rVV10 by independent particles, moved to HSE06's gap, without excitons, local fields, phonons or spin–orbit coupling", "program": "dft", "known_error": "In our tests on 54 crystals with direct gaps over 1.2 eV, it missed the refractive index measured below the gap by 3% on average, while Abbe numbers were about a quarter too high, and absorption near the edge was often only half the measured."}, "notes": ["The onsets rest on HSE06's gap, which is too narrow in such halides, and leave out excitons, which lower a real edge and so take back part of that error. In our tests on five, that gap lay from 1.5 eV under the measured edge of absorption to 0.3 above it.", "The remaining notes are on the crystal's structure and ground state.", "The gap of a halide in r²SCAN+rVV10 is typically 25 to 35% too narrow, by our tests."], "caution": "Some of these results are doubtful; see the notes after them.", "values": {"refractive_index_at_long_wavelengths": 1.61, "electronic_permittivity": 2.61, "refractive_index_at_589_nm": 1.64, "birefringence_at_long_wavelengths": 0.001, "birefringence_at_589_nm": 0.001, "abbe_number": 38, "onset_of_direct_absorption_at_1_per_μm_eV": 5.54, "onset_above_band_gap_eV": 0.04, "onset_of_direct_absorption_at_10_per_μm_eV": 6.23, "direct_absorption_at_589_nm_per_μm": 0, "efficiency_of_an_ideal_solar_cell_0.5_μm_thick_by_direct_absorption_percent": 0.0}, "structure": {"cell": {"a": 10.004, "c": 24.611}, "sites": [["Cs", "3a", 0, 0, 0], ["Cs", "3b", 0, 0, 0.5], ["Cs", "9d", 0.5, 0, 0.5], ["Rb", "9e", 0.5, 0, 0], ["Br", "6c", 0, 0, 0.2551], ["Br", "18h", 0.1631, 0.8369, 0.5869]], "relaxed_in": "r²SCAN+rVV10", "starting_structure": "a calculated one from the Alexandria database"}, "ground_state": {"method": "r²SCAN+rVV10", "program": "dft", "energy_above_hull_meV_per_atom": 32, "magnetic_order": "none"}, "notes_on_the_results": {"notes": ["Every transition is moved up by 0.69 eV, which makes the least direct gap 5.50 eV, as in HSE06. That is also its band gap.", "The transition across r²SCAN+rVV10's least direct gap, at Γ, is allowed: its Kane energy 2|p|²/m is 3.42 eV, as a mean over polarisations (3.4 across c and 3.5 along c). That is summed over the 3 transitions within about 0.03 eV of the lowest. Another strong transition lies only 0.08 eV higher, and isn't counted.", "Up to 12 eV, the mean ε₂, smoothed by 0.1 eV, has peaks of 3.4 at 8.1 eV, 3.9 at 9.6 eV and 3.2 at 10.3 eV.", "Spin–orbit coupling, which is left out, narrows the least direct gap by 0.17 eV, and may move the onsets by as much."]}, "run_times": {"this_property": ["HSE06 single point (16 atoms, 2×2×2 k-mesh): 9 s on 16 vCPUs (AMD EPYC).", "r²SCAN+rVV10 single point with independent-particle optics (16 atoms, 3×3×3 k-mesh, 181 bands, k·p interpolation between the k-points): 72 s on 4 vCPUs (AMD EPYC).", "r²SCAN+rVV10 single point with independent-particle optics (16 atoms, 3×3×3 k-mesh, 1 k-point for the optics, 61 empty bands): 42 s on 4 vCPUs (AMD EPYC).", "Together these used 10 vCPU-minutes."]}}